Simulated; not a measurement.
{"material": "amorphous SiO₂/largely crystalline HfO₂ with an oxide layer of 75% Zr and 25% P", "family": "dipole layers between amorphous silica and largely crystalline hafnia", "design": {"dopant": "P", "codopant": "Zr", "share": 75}, "added_cations_1e14_per_cm2": {"P": 1.81, "Zr": 5.44}, "method": "Learned potentials made this structure. NEP89 quenched the two films, and PET-MAD relaxed them, and then, with every mass set to 25 u, melted the middle of the stack at 5000 K, held it at 3200 K for 4.5 ps, cooled it to 1400 K in 9 ps and then to 100 K, and relaxed it. r²SCAN at 500 eV (PAW, Γ point, dipole correction) then relaxed it for up to 12 steps, towards 0.12 eV/Å. Atoms tagged 0 stayed where the potentials put them, and those tagged 2 moved as one body. The undoped stacks' and crystalline oxides' values were calculated beforehand in the DFT code, with the same PAW files. A threshold shift is the vacuum step of a blank, which is the same stack with a layer of HfO₂, less this stack's. In trials with P alone, no chain of bonds joined the silica to the hafnia in 3 of 16 cells. The shift of such a cell is that of two separate faces with the oxide between them, and not of a bonded gate stack.", "check_against_measurements": "This method missed its check: for six elements, differences between mean shifts were 0.32 V off, where 0.25 was allowed and predicting no change gives 0.44. That supports a large change's direction, and not its size. The other quantities are unchecked. No measured shift was compared for P. No measured shift was compared for Zr.", "limits": "There is no silicon channel, gate metal or fixed charge, and the layer was put at the interface by hand. The potentials have no explicit long-range electrostatics. PET-MAD's energies favour large dipoles more than r²SCAN's do, so it probably exaggerates differences between layers. The slab's free faces can set its gap. The melt's height is fixed by an assumed volume for each oxide, which the added thickness mostly repeats.", "note": "This is one small glass. Its step scatters from glass to glass by 0.6 to 1.2 V, depending on the layer, so only the mean of many is a prediction. A state's shares are as the DFT code divides it among the atoms, and another division would give other shares.", "zero_of_the_shifts": "The blank only adds HfO₂ to HfO₂, which should shift nothing, yet its vacuum step lies 0.26 ± 0.05 V from that of the stack with no layer, for an unknown cause. So the zero of these shifts is unsure by about that much, and those from the blank were mostly more negative than the measured ones. This layer's mean shift is negative from the blank and positive from the stack with no layer, so the calculation doesn't show which way it moves a threshold.", "threshold_shift_of_all_cells_V": {"mean": -0.114, "standard_error": 0.075, "cells": 125, "mean_from_the_stack_with_no_layer": 0.138}, "r2SCAN": {"vacuum_step_hafnia_less_silica_eV": -0.601, "slab_gap_eV": 3.923, "highest_filled_state_shares": {"Si": 0.0, "O": 0.95, "Hf": 0.05, "Zr": 0.0, "P": 0.0}, "lowest_empty_state_shares": {"Si": 0.01, "O": 0.35, "Hf": 0.15, "Zr": 0.5, "P": 0.0}, "threshold_shift_V": -1.331, "largest_force_left_eV_per_angstrom": 0.088, "dopants": {"P": {"effective_coordination_number": 3.91, "oxygen_bond_angstrom": 1.535, "share_of_its_oxygens_on_Si": 0.62, "share_of_its_oxygens_on_Hf": 0.12}, "Zr": {"effective_coordination_number": 5.65, "oxygen_bond_angstrom": 2.109, "share_of_its_oxygens_on_Si": 0.15, "share_of_its_oxygens_on_Hf": 0.78}}, "Si_O_Si_bridges": 43, "oxygens_on_one_Si": 10, "O_O_bonds": 0}, "structure_from_the_learned_potentials": {"cell_angstrom": [10.5, 10.5, 29.0], "elements": "Si O O O O Si Si O O O Si O Si O O Si Si O Si Si O O O O O O O Si O O Si O O O O O O O Si O Si Si O O Si O Si O O O O Si O O O O Si O O O Si O O Si O O Si O O Si Si Si O Hf Hf O O O O O O O O Hf O Hf O O O O O Hf O Hf O Hf O O O O O Hf Hf O O Hf Hf O O O O O Hf Hf O O O O Hf Hf O O O O Hf Hf O O O O Hf Hf O O Hf Hf O Hf Hf O O O Hf O O Zr O Zr O O Zr O O P O O O Zr O Zr O O Zr O P O O O O", "tags": "0000010110110111001010101011001011000011011001010110110111100001101001002212221211111122212121211221211122121112221111221221121112222221122122111111111111111111111111111", "positions_angstrom": [[2.89, 8.423, 5.65], [7.888, 6.806, 5.998], [8.286, 2.009, 6.977], [9.665, 8.575, 5.502], [4.387, 8.602, 5.075], [8.973, 2.203, 13.653], [6.776, 9.222, 8.532], [4.329, 3.767, 9.414], [0.529, 5.472, 12.373], [8.072, 8.752, 7.668], [2.338, 0.708, 11.371], [1.986, 8.067, 9.756], [1.938, 3.24, 6.717], [7.06, 0.184, 9.149], [8.747, 5.22, 13.429], [8.551, 5.841, 9.785], [1.843, 8.073, 8.191], [3.144, 2.26, 6.238], [9.66, 8.508, 11.124], [1.388, 6.0, 6.192], [6.078, 2.094, 10.462], [4.971, 0.527, 5.485], [2.585, 7.028, 12.096], [1.742, 9.541, 5.293], [9.081, 4.632, 10.731], [8.966, 5.626, 8.187], [9.355, 7.127, 10.367], [9.712, 4.589, 12.228], [0.643, 9.047, 7.65], [0.4, 2.81, 6.413], [9.97, 0.67, 9.938], [2.182, 4.626, 5.954], [4.426, 7.34, 10.469], [9.895, 3.03, 12.594], [7.006, 9.18, 5.24], [5.868, 2.868, 5.929], [1.496, 6.551, 7.723], [10.315, 5.756, 5.894], [3.044, 8.102, 10.971], [6.629, 8.356, 9.807], [8.16, 8.385, 6.073], [7.156, 0.898, 10.582], [7.389, 2.163, 13.377], [10.125, 0.452, 6.022], [8.85, 5.644, 6.563], [2.901, 1.968, 10.5], [0.329, 9.528, 6.112], [3.154, 9.739, 11.22], [4.987, 1.571, 7.989], [8.699, 1.402, 10.689], [2.279, 4.614, 10.735], [9.874, 1.693, 6.994], [9.516, 9.613, 9.956], [6.687, 10.356, 11.804], [2.157, 7.042, 5.215], [6.94, 5.975, 10.283], [6.006, 7.238, 10.728], [2.171, 0.854, 12.979], [0.449, 8.742, 12.025], [5.635, 9.435, 7.405], [4.702, 1.822, 6.396], [6.578, 3.609, 8.291], [3.113, 8.473, 7.267], [2.134, 5.44, 12.152], [0.784, 0.692, 10.86], [1.97, 3.516, 8.302], [2.783, 3.448, 9.742], [10.328, 1.296, 8.479], [8.047, 4.34, 6.099], [5.486, 2.711, 9.071], [7.188, 3.207, 6.821], [5.518, 9.542, 5.791], [3.472, 2.085, 22.098], [10.471, 0.614, 23.491], [3.405, 8.202, 16.02], [6.967, 2.084, 22.102], [5.216, 4.572, 23.867], [5.222, 7.013, 23.918], [3.219, 6.303, 15.602], [5.223, 9.821, 23.864], [1.961, 8.795, 17.21], [8.722, 8.77, 20.363], [10.293, 3.27, 18.13], [1.557, 7.416, 18.715], [2.0, 3.125, 16.103], [10.45, 4.698, 19.712], [10.468, 4.612, 21.91], [10.466, 7.336, 22.105], [10.476, 9.863, 21.906], [8.728, 0.532, 16.979], [1.724, 9.818, 23.861], [5.476, 7.49, 18.614], [3.468, 4.613, 21.912], [3.557, 4.994, 19.851], [10.469, 2.087, 22.104], [7.057, 4.769, 19.693], [1.508, 8.689, 20.236], [3.469, 7.333, 22.108], [8.717, 4.572, 23.866], [8.694, 8.535, 16.209], [6.974, 7.331, 22.099], [1.714, 2.443, 18.111], [10.491, 9.755, 16.63], [4.994, 3.631, 16.337], [1.723, 1.76, 23.914], [3.472, 0.614, 23.489], [6.006, 2.611, 14.797], [8.715, 7.016, 23.925], [8.761, 5.918, 19.63], [6.894, 6.159, 18.005], [0.178, 6.062, 18.041], [3.475, 9.858, 21.907], [6.97, 5.866, 23.494], [8.718, 3.202, 22.393], [5.236, 3.396, 20.057], [3.521, 6.845, 18.405], [4.125, 2.463, 14.253], [8.706, 3.428, 20.222], [6.968, 0.616, 23.493], [8.719, 8.452, 22.39], [7.126, 3.385, 18.122], [1.717, 4.568, 23.866], [8.723, 9.825, 23.858], [3.442, 1.309, 17.394], [8.648, 2.082, 18.412], [1.719, 8.449, 22.39], [6.378, 0.9, 18.666], [8.781, 0.761, 19.885], [3.365, 3.75, 18.324], [5.217, 1.765, 23.92], [5.218, 3.204, 22.392], [5.222, 8.45, 22.391], [1.713, 7.01, 23.92], [6.97, 9.862, 21.909], [10.464, 5.864, 23.496], [7.083, 9.962, 19.874], [1.574, 3.237, 20.085], [1.72, 3.202, 22.39], [3.466, 5.864, 23.497], [3.409, 9.732, 14.805], [8.717, 1.764, 23.92], [6.97, 4.609, 21.911], [10.364, 9.904, 19.871], [5.443, 8.729, 20.173], [9.533, 0.714, 13.795], [3.301, 4.36, 15.298], [6.09, 1.09, 15.996], [7.086, 9.767, 16.414], [6.862, 9.398, 14.152], [6.203, 7.869, 12.266], [2.991, 1.102, 15.35], [1.07, 0.655, 15.552], [2.869, 4.694, 13.35], [8.396, 4.706, 14.879], [0.501, 8.73, 14.972], [7.24, 8.735, 18.24], [9.062, 3.262, 15.007], [8.79, 6.947, 17.664], [6.895, 4.506, 14.88], [0.641, 10.048, 13.593], [5.224, 8.544, 16.763], [0.645, 0.651, 18.401], [5.136, 2.488, 18.076], [8.89, 5.629, 15.952], [7.058, 9.125, 12.702], [1.712, 5.848, 20.065], [8.498, 8.739, 12.315], [10.191, 8.552, 18.308], [5.344, 5.949, 20.007]]}, "structure_after_r2SCAN": {"cell_angstrom": [10.5, 10.5, 29.0], "elements": "Si O O O O Si Si O O O Si O Si O O Si Si O Si Si O O O O O O O Si O O Si O O O O O O O Si O Si Si O O Si O Si O O O O Si O O O O Si O O O Si O O Si O O Si O O Si Si Si O Hf Hf O O O O O O O O Hf O Hf O O O O O Hf O Hf O Hf O O O O O Hf Hf O O Hf Hf O O O O O Hf Hf O O O O Hf Hf O O O O Hf Hf O O O O Hf Hf O O Hf Hf O Hf Hf O O O Hf O O Zr O Zr O O Zr O O P O O O Zr O Zr O O Zr O P O O O O", "tags": "0000010110110111001010101011001011000011011001010110110111100001101001002212221211111122212121211221211122121112221111221221121112222221122122111111111111111111111111111", "positions_angstrom": [[2.89, 8.423, 5.65], [7.888, 6.806, 5.998], [8.286, 2.009, 6.977], [9.665, 8.575, 5.502], [4.387, 8.602, 5.075], [8.91, 2.135, 13.442], [6.776, 9.222, 8.532], [4.332, 3.764, 9.409], [0.533, 5.452, 12.324], [8.072, 8.752, 7.668], [2.326, 0.691, 11.322], [1.996, 8.048, 9.746], [1.938, 3.24, 6.717], [7.039, 0.17, 9.171], [8.706, 5.164, 13.271], [8.517, 5.792, 9.764], [1.843, 8.073, 8.191], [3.144, 2.26, 6.238], [9.64, 8.469, 11.059], [1.388, 6.0, 6.192], [6.062, 2.084, 10.458], [4.971, 0.527, 5.485], [2.605, 7.008, 12.095], [1.742, 9.541, 5.293], [9.108, 4.57, 10.645], [8.966, 5.626, 8.187], [9.283, 7.086, 10.354], [9.739, 4.546, 12.14], [0.643, 9.047, 7.65], [0.4, 2.81, 6.413], [9.951, 0.632, 9.912], [2.182, 4.626, 5.954], [4.419, 7.329, 10.447], [9.944, 2.992, 12.517], [7.006, 9.18, 5.24], [5.868, 2.868, 5.929], [1.496, 6.551, 7.723], [10.315, 5.756, 5.894], [3.042, 8.089, 10.967], [6.629, 8.283, 9.752], [8.16, 8.385, 6.073], [7.136, 0.888, 10.612], [7.351, 2.104, 13.034], [10.125, 0.452, 6.022], [8.85, 5.644, 6.563], [2.867, 1.971, 10.47], [0.329, 9.528, 6.112], [3.16, 9.734, 11.178], [4.987, 1.571, 7.989], [8.693, 1.363, 10.677], [2.264, 4.662, 10.648], [9.874, 1.693, 6.994], [9.489, 9.579, 9.894], [6.636, 10.276, 11.752], [2.157, 7.042, 5.215], [6.908, 5.898, 10.248], [5.997, 7.181, 10.683], [2.135, 0.831, 12.919], [0.472, 8.66, 11.886], [5.635, 9.435, 7.405], [4.702, 1.822, 6.396], [6.578, 3.609, 8.291], [3.113, 8.473, 7.267], [2.138, 5.423, 12.098], [0.771, 0.639, 10.825], [1.97, 3.516, 8.302], [2.783, 3.455, 9.728], [10.328, 1.296, 8.479], [8.047, 4.34, 6.099], [5.487, 2.708, 9.071], [7.188, 3.207, 6.821], [5.518, 9.542, 5.791], [3.444, 1.756, 21.853], [10.443, 0.285, 23.246], [3.382, 8.021, 15.794], [6.939, 1.755, 21.858], [5.188, 4.243, 23.623], [5.194, 6.684, 23.674], [3.188, 6.12, 15.415], [5.195, 9.492, 23.619], [1.901, 8.51, 16.954], [8.7, 8.459, 20.12], [10.298, 3.003, 17.884], [1.516, 7.121, 18.466], [1.99, 2.881, 15.847], [10.409, 4.426, 19.468], [10.44, 4.283, 21.666], [10.438, 7.007, 21.861], [10.448, 9.534, 21.662], [8.745, 0.331, 16.74], [1.696, 9.489, 23.617], [5.405, 7.177, 18.407], [3.44, 4.284, 21.667], [3.491, 4.67, 19.605], [10.441, 1.758, 21.86], [6.995, 4.455, 19.46], [1.477, 8.379, 19.992], [3.441, 7.004, 21.863], [8.689, 4.243, 23.622], [8.594, 8.348, 16.058], [6.945, 7.002, 21.855], [1.706, 2.156, 17.86], [10.423, 9.514, 16.435], [5.002, 3.446, 16.114], [1.695, 1.431, 23.669], [3.444, 0.285, 23.244], [5.993, 2.483, 14.539], [8.687, 6.687, 23.681], [8.702, 5.607, 19.43], [6.825, 5.849, 17.807], [0.094, 5.805, 17.825], [3.447, 9.529, 21.662], [6.942, 5.537, 23.25], [8.69, 2.873, 22.148], [5.222, 3.038, 19.779], [3.469, 6.522, 18.193], [4.136, 2.312, 14.008], [8.687, 3.113, 19.975], [6.94, 0.287, 23.249], [8.691, 8.123, 22.146], [7.111, 3.058, 17.882], [1.689, 4.239, 23.622], [8.695, 9.496, 23.614], [3.434, 1.039, 17.103], [8.667, 1.822, 18.197], [1.69, 8.12, 22.146], [6.374, 0.453, 18.254], [8.732, 0.447, 19.633], [3.358, 3.462, 18.038], [5.189, 1.436, 23.676], [5.19, 2.875, 22.148], [5.194, 8.121, 22.147], [1.685, 6.682, 23.675], [6.942, 9.533, 21.665], [10.436, 5.535, 23.251], [7.064, 9.634, 19.65], [1.593, 2.952, 19.828], [1.692, 2.873, 22.146], [3.438, 5.535, 23.253], [3.338, 9.52, 14.538], [8.689, 1.436, 23.675], [6.942, 4.28, 21.667], [10.348, 9.614, 19.651], [5.405, 8.416, 19.954], [9.462, 0.657, 13.633], [3.298, 4.177, 15.144], [6.069, 0.987, 15.768], [7.019, 9.626, 16.342], [6.825, 9.332, 14.091], [6.247, 7.788, 12.215], [2.969, 0.919, 15.063], [1.051, 0.427, 15.387], [2.902, 4.578, 13.2], [8.239, 4.623, 14.667], [0.32, 8.574, 14.72], [7.21, 8.385, 18.062], [8.838, 3.149, 14.823], [8.693, 6.735, 17.506], [6.742, 4.465, 14.561], [0.562, 9.973, 13.461], [5.152, 8.358, 16.618], [0.647, 0.378, 18.209], [5.142, 2.175, 17.766], [8.741, 5.487, 15.776], [7.056, 9.067, 12.651], [1.657, 5.548, 19.82], [8.515, 8.751, 12.274], [10.159, 8.295, 18.084], [5.284, 5.616, 19.798]]}, "run_times": ["melt and quench of 2 cells with the learned potential PET-MAD, 64 runs (169 atoms): 2,249 to 5,240 s each on 4 vCPUs (AMD EPYC, Intel Xeon).", "r²SCAN relaxation, 126 runs (169 atoms): 118 to 813 s each on 16 vCPUs (AMD EPYC, Intel Xeon).", "HSE06 single point, 3 runs (169 atoms): 500 to 731 s each on 16 vCPUs (AMD EPYC)."]}